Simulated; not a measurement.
{"formula": "Y6Pt13Al4", "space_group": "Im-3m", "property": "orbital make-up of the electronic states", "method": {"name": "r²SCAN, with Löwdin's projections of the states", "program": "our DFT code", "known_error": "In our tests on 61 crystals, our DFT code and VASP agreed within 0.05 eV on a centre and 1 point on a share nine times in ten, but another choice of orbitals often changes a share by 10 to 60% of itself, and typically moves a centre by 0.1 eV, or by 0.3 for an early metal's d and 0.7 for a metal's p."}, "notes": ["Our DFT code projects the states on free atoms' orbitals, made orthogonal by Löwdin's method, and our own script averages over energy, so counts and shares are approximate.", "A shell's centre is the mean energy of the middle 80% of its filled states, over all its element's atoms, and its marks are the means around their 10% and 90% points. Its count includes its share of the bonds, so a formally empty shell has one too.", "Energies are from the Fermi level, and states are counted down to −12 eV, or −17 for Y 4d and Al 3p. A shell may have gaps between its marks, so its centre is a mean and needn't be a level. Weight in a distant band can pull a mark far out, and the centre too.", "Densities of states are of both spins, and are converged to about 5%, except beside narrow peaks and in dips. Those at the Fermi level are averaged over about 0.1 eV, so beside a steep edge they take in its tail.", "The rest of the states lies in shells that aren't named, such as most elements' outer s, or in no orbital, as between the atoms. Most metals' empty p shells aren't projected on, so their neighbours' counts and shares take in part of that weight.", "The d shell of Y is wide enough to take in part of the neighbours' states, so its weight in the filled states and at the Fermi level can be too high.", "These states are calculated without spin–orbit coupling, which would split Pt 5d."], "values": {"filled_shells": {"Y 4d": {"electrons_per_atom": 2.0, "centre_eV": -3.27, "lower_mark_eV": -6.2, "upper_mark_eV": -0.5}, "Pt 5d": {"electrons_per_atom": 9.0, "centre_eV": -3.76, "lower_mark_eV": -5.7, "upper_mark_eV": -2.0}, "Al 3p": {"electrons_per_atom": 2.2, "centre_eV": -4.05, "lower_mark_eV": -6.9, "upper_mark_eV": -0.7}}, "states_at_the_fermi_level_per_eV_per_atom": 0.27, "mean_states_per_eV_per_atom_in_ranges_from_the_fermi_level": {"−1.5 to 0 eV": 0.34, "−0.3 to 0 eV": 0.28, "0 to 0.3 eV": 0.27, "0 to 1.5 eV": 0.55}, "shares_at_the_fermi_level_percent": {"Y 4d": 39, "Pt 5d": 20, "Al 3p": 16, "the rest": 25}, "states_at_the_fermi_level_per_eV_per_atom_of_its_element": {"Y 4d": 0.4, "Pt 5d": 0.093, "Al 3p": 0.25}}, "structure": {"cell": {"a": 9.486}, "sites": [["Y", "12e", 0.3005, 0, 0], ["Pt", "2a", 0, 0, 0], ["Pt", "24h", 0, 0.3204, 0.3204], ["Al", "8c", 0.25, 0.25, 0.25]], "relaxed_in": "r²SCAN", "starting_structure": "a measured one from the Crystallography Open Database"}, "ground_state": {"method": "r²SCAN", "program": "our DFT code", "energy_above_hull_meV_per_atom": 0, "magnetic_order": "none"}, "notes_on_the_results": {"notes": ["Within 1.5 eV of the Fermi level the density of states, per eV and atom and averaged over about 0.1 eV, is highest (1.05) at +0.80 eV. It stays above half of that from +0.53 to +1.03 eV. Within 1.5 eV of the Fermi level it is lowest (0.25) at −0.75 eV."]}, "run_times": {"this_property": ["Our DFT code, r²SCAN single point with density of states (23 atoms, 6×6×6 k-mesh, 10×10×10 k-mesh for the density of states): 32 s on 16 vCPUs (AMD EPYC)."]}}